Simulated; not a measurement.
{"formula": "ScCo3Zn9", "space_group": "C2/m", "property": "magnetic ground state among collinear orders", "method": {"name": "r²SCAN", "program": "dft", "known_error": "On metals of V to Ni other than oxides and halides in our tests, it told rightly whether a magnet has a net moment or is an antiferromagnet in 82 of 96, made strong magnets' net moments 14% too large on average, and gave moments to 13 of 22 that have no magnetic order."}, "notes": ["The moments are spins alone, and a site's is that within a sphere whose radius is about 0.4 of its atom's shortest bond.", "A label such as Co1 counts that element's sites, in the structure's order.", "Moments that are too large can reverse the polarisation's sign, as they do in iron.", "r²SCAN puts the magnetic metals Cr, Fe and Co too low in energy beside many of their compounds, so one that has been made can seem unstable, most of all where that element is among its competing phases.", "In our tests r²SCAN made most magnetic metals' net moments too large, a few by over half. A weak moment can be several times too large, and even a large one may not be real."], "caution": "Some of these results are doubtful; see the notes after them.", "values": {"magnetic_order": "ferromagnetic", "kind_of_order_is_decided_in_this_method": true, "net_moment_μB_per_formula_unit": 4.09, "magnetisation_T": 0.27, "site_moments_μB": {"Sc": 0.06, "Co1": 1.24, "Co2": 1.5}, "spin_polarisation_at_fermi_level_percent": -7, "list_of_orders": [{"order": "parallel spins", "energy_meV_per_magnetic_atom": 0}, {"order": "spins opposed in none of the Co2–Co2 pairs at 2.45 Å, half of the Co1–Co2 pairs at 4.28 Å and all of the Co2–Co2 pairs at 5.96 Å", "energy_meV_per_magnetic_atom": 9.9}, {"order": "spins opposed in none of the Co2–Co2 pairs at 2.45 Å, all of the Co1–Co2 pairs at 4.28 Å and none of the Co2–Co2 pairs at 5.96 Å", "energy_meV_per_magnetic_atom": 16.8}, {"order": "spins opposed in all of the Co2–Co2 pairs at 2.45 Å, all of the Co1–Co2 pairs at 4.28 Å and none of the Co2–Co2 pairs at 5.96 Å", "energy_meV_per_magnetic_atom": 97}]}, "structure": {"cell": {"a": 4.901, "b": 11.92, "c": 6.593, "beta": 111.23}, "sites": [["Sc", "2a", 0, 0, 0], ["Co", "2c", 0, 0, 0.5], ["Co", "4e", 0.25, 0.25, 0], ["Zn", "2d", 0, 0.5, 0.5], ["Zn", "8j", 0.1135, 0.3902, 0.2162], ["Zn", "8j", 0.1538, 0.1727, 0.3346]], "relaxed_in": "r²SCAN", "starting_structure": "a calculated one from the Alexandria database"}, "ground_state": {"method": "r²SCAN", "program": "dft", "energy_above_hull_meV_per_atom": 19}, "notes_on_the_results": {"notes": ["By their coarse meshes of k-points, the list's energies can be several meV off.", "The polarisation is averaged over about 0.1 eV, and is negative since it favours the minority spin.", "This is the lowest state found from 12 collinear starts. The list's distances and energies, per Co, are from rougher runs with fewer k-points, on the structure relaxed from parallel spins. With the two compared states relaxed and with the full k-points, the best other state lies 5.1 meV per Co higher. The list leaves out further states, from +23 up."]}}